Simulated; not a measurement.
{"material": "amorphous SiO₂/largely crystalline HfO₂ with an oxide layer of 50% Ge and 50% Lu", "family": "dipole layers between amorphous silica and largely crystalline hafnia", "design": {"dopant": "Ge", "codopant": "Lu", "share": 50}, "added_cations_1e14_per_cm2": {"Ge": 3.63, "Lu": 3.63}, "method": "Learned potentials made this structure. NEP89 quenched the two films, and PET-MAD relaxed them, and then, with every mass set to 25 u, melted the middle of the stack at 5000 K, held it at 3200 K for 4.5 ps, cooled it to 1400 K in 9 ps and then to 100 K, and relaxed it. r²SCAN at 500 eV (PAW, Γ point, dipole correction) then relaxed it for up to 12 steps, towards 0.12 eV/Å. Atoms tagged 0 stayed where the potentials put them, and those tagged 2 moved as one body. The undoped stacks' and crystalline oxides' values were calculated beforehand in the DFT code, with the same PAW files. A threshold shift is the vacuum step of a blank, which is the same stack with a layer of HfO₂, less this stack's.", "check_against_measurements": "This method missed its check: for six elements, differences between mean shifts were 0.32 V off, where 0.25 was allowed and predicting no change gives 0.44. That supports a large change's direction, and not its size. The other quantities are unchecked. No measured shift was compared for Ge. No measured shift was compared for Lu.", "limits": "There is no silicon channel, gate metal or fixed charge, and the layer was put at the interface by hand. The potentials have no explicit long-range electrostatics. PET-MAD's energies favour large dipoles more than r²SCAN's do, so it probably exaggerates differences between layers. The slab's free faces can set its gap. The melt's height is fixed by an assumed volume for each oxide, which the added thickness mostly repeats.", "note": "This is one small glass. Its step scatters from glass to glass by 0.6 to 1.2 V, depending on the layer, so only the mean of many is a prediction. A state's shares are as the DFT code divides it among the atoms, and another division would give other shares.", "zero_of_the_shifts": "The blank only adds HfO₂ to HfO₂, which should shift nothing, yet its vacuum step lies 0.26 ± 0.05 V from that of the stack with no layer, for an unknown cause. So the zero of these shifts is unsure by about that much, and those from the blank were mostly more negative than the measured ones. This layer's mean shift is negative from the blank and positive from the stack with no layer, so the calculation doesn't show which way it moves a threshold.", "threshold_shift_of_all_cells_V": {"mean": -0.124, "standard_error": 0.075, "cells": 124, "mean_from_the_stack_with_no_layer": 0.142}, "r2SCAN": {"vacuum_step_hafnia_less_silica_eV": -0.412, "slab_gap_eV": 3.746, "highest_filled_state_shares": {"O": 0.95, "Si": 0.0, "Hf": 0.05, "Ge": 0.0, "Lu": 0.0}, "lowest_empty_state_shares": {"O": 0.58, "Si": 0.03, "Hf": 0.19, "Ge": 0.17, "Lu": 0.02}, "threshold_shift_V": -1.483, "largest_force_left_eV_per_angstrom": 0.059, "dopants": {"Ge": {"effective_coordination_number": 4.11, "oxygen_bond_angstrom": 1.769, "share_of_its_oxygens_on_Si": 0.35, "share_of_its_oxygens_on_Hf": 0.76}, "Lu": {"effective_coordination_number": 5.09, "oxygen_bond_angstrom": 2.191, "share_of_its_oxygens_on_Si": 0.44, "share_of_its_oxygens_on_Hf": 0.62}}, "Si_O_Si_bridges": 41, "oxygens_on_one_Si": 14, "O_O_bonds": 0}, "structure_from_the_learned_potentials": {"cell_angstrom": [10.5, 10.5, 29.0], "elements": "O O O O Si Si O Si Si Si Si O O Si O O O O Si O O O Si O O O Si Si O Si Si Si Si O O O O Si O O O Si O Si O O O O Si O O O O O O Si Si O Si O O O O O Si O O O O Si O O Hf O O O O O O O O O O O O O O Hf O Hf O Hf O O Hf O O O O O Hf Hf O Hf O O O O O Hf O Hf Hf Hf O Hf O Hf O Hf O O O O O O Hf Hf Hf O Hf O O O Hf Hf Hf O O O O Hf Hf O O O O Ge O Lu Lu O Lu O Ge O Lu O O Ge O O O Ge O O", "tags": "1110011010111111010010010010010001010111011110111000001101001110101001011121111211222112221122121211212122222221122212121212111222121121211211121111111111111111111111", "positions_angstrom": [[6.953, 6.264, 14.201], [0.068, 8.158, 17.717], [2.053, 3.026, 10.522], [1.158, 9.436, 7.248], [10.282, 9.322, 8.054], [4.826, 5.198, 10.914], [4.132, 3.318, 14.773], [3.871, 9.848, 6.562], [10.21, 4.363, 13.537], [7.702, 5.45, 6.514], [4.055, 0.092, 9.449], [8.583, 9.997, 11.532], [1.144, 5.461, 11.02], [10.091, 10.327, 11.01], [6.262, 8.883, 12.773], [9.302, 6.951, 15.34], [6.388, 6.367, 6.315], [0.918, 8.83, 14.886], [8.786, 3.986, 8.907], [4.925, 8.612, 6.392], [10.379, 4.248, 9.156], [4.45, 1.598, 8.884], [5.206, 7.167, 7.075], [9.861, 1.43, 10.67], [5.641, 7.363, 8.64], [8.546, 9.056, 5.474], [7.665, 8.782, 12.01], [4.771, 2.083, 7.371], [7.656, 3.997, 5.779], [1.325, 4.362, 9.837], [1.164, 9.407, 5.636], [3.706, 4.853, 7.971], [9.131, 0.048, 5.877], [4.681, 4.835, 9.334], [3.899, 6.18, 7.035], [8.677, 8.03, 13.054], [9.299, 10.493, 7.507], [8.48, 6.684, 13.879], [7.468, 1.83, 11.924], [8.266, 3.586, 10.36], [9.624, 7.906, 7.594], [3.094, 2.037, 11.331], [3.543, 5.006, 11.925], [8.873, 2.474, 11.402], [5.358, 1.374, 13.541], [0.422, 7.996, 5.228], [3.058, 0.53, 10.658], [7.304, 8.007, 10.591], [5.776, 8.013, 10.088], [3.931, 3.467, 7.139], [6.352, 2.299, 7.238], [4.395, 0.877, 6.327], [0.125, 0.099, 5.171], [2.744, 9.601, 5.378], [2.773, 1.757, 12.94], [3.901, 1.847, 14.134], [9.46, 7.758, 5.958], [9.778, 4.167, 15.102], [7.792, 2.586, 6.585], [8.871, 6.288, 5.738], [5.0, 6.885, 11.062], [9.328, 5.608, 13.027], [3.524, 9.6, 17.158], [8.246, 1.367, 5.595], [4.426, 0.272, 16.536], [8.867, 2.793, 7.796], [6.076, 4.584, 11.749], [2.251, 5.004, 8.669], [7.91, 5.144, 8.119], [2.092, 5.678, 12.31], [3.472, 9.816, 8.15], [10.432, 9.506, 9.633], [9.908, 9.102, 15.945], [1.947, 6.164, 16.314], [1.277, 9.606, 23.826], [7.776, 5.342, 16.827], [2.64, 7.675, 18.34], [8.135, 6.386, 20.006], [5.249, 7.323, 17.87], [6.52, 6.107, 23.829], [0.494, 0.101, 16.905], [6.999, 2.486, 16.394], [1.592, 7.855, 22.01], [9.335, 9.61, 23.777], [9.331, 6.115, 23.784], [3.459, 0.864, 15.339], [10.292, 2.163, 18.53], [5.372, 0.858, 23.398], [4.122, 4.365, 21.816], [7.964, 6.111, 22.307], [0.454, 6.597, 19.926], [4.236, 7.724, 19.674], [4.122, 0.858, 21.811], [6.847, 4.36, 22.014], [6.82, 6.192, 18.519], [6.846, 0.859, 22.013], [10.38, 5.12, 17.709], [4.078, 6.118, 23.774], [2.258, 0.991, 18.413], [1.338, 4.757, 13.507], [5.376, 4.359, 23.401], [3.892, 1.025, 19.688], [6.846, 7.86, 22.016], [4.317, 4.307, 19.724], [1.595, 0.858, 22.009], [9.374, 0.859, 21.823], [9.334, 2.609, 23.778], [6.521, 9.61, 23.829], [1.592, 4.362, 22.004], [2.71, 9.607, 22.293], [4.079, 9.61, 23.766], [9.322, 0.91, 19.72], [1.637, 9.483, 18.387], [0.129, 0.857, 23.404], [9.373, 4.362, 21.824], [5.371, 7.859, 23.402], [2.972, 9.589, 20.085], [0.13, 4.358, 23.405], [5.922, 4.299, 18.209], [0.127, 7.856, 23.408], [0.154, 9.791, 19.721], [1.276, 6.104, 23.828], [8.167, 9.572, 20.216], [1.276, 2.611, 23.82], [5.463, 6.075, 20.046], [2.935, 2.719, 20.201], [6.693, 2.389, 18.447], [2.712, 6.109, 22.296], [7.962, 9.609, 22.305], [4.079, 2.61, 23.765], [7.078, 1.155, 14.93], [6.52, 2.609, 23.825], [5.37, 2.456, 19.93], [5.452, 9.546, 19.479], [7.964, 2.609, 22.304], [1.569, 5.95, 18.467], [2.711, 2.611, 22.291], [8.022, 2.437, 20.02], [7.757, 0.521, 18.234], [9.374, 7.856, 21.823], [2.979, 5.954, 20.116], [2.825, 4.444, 15.964], [9.543, 7.846, 19.661], [4.121, 7.858, 21.814], [4.464, 5.747, 15.367], [3.127, 4.486, 17.962], [0.719, 10.019, 12.071], [6.089, 2.854, 12.387], [3.93, 8.523, 14.465], [3.67, 7.562, 16.313], [5.087, 7.231, 13.39], [4.624, 2.588, 11.342], [6.244, 4.479, 15.479], [6.921, 3.216, 13.948], [1.016, 1.748, 17.389], [2.43, 7.174, 12.707], [2.13, 9.172, 13.325], [5.12, 9.517, 10.085], [8.625, 10.456, 15.167], [9.455, 5.398, 16.329], [7.844, 8.134, 18.066], [5.86, 10.41, 15.89], [4.854, 1.288, 17.788], [7.041, 9.507, 18.812], [9.797, 3.113, 12.607], [1.575, 2.871, 16.229]]}, "structure_after_r2SCAN": {"cell_angstrom": [10.5, 10.5, 29.0], "elements": "O O O O Si Si O Si Si Si Si O O Si O O O O Si O O O Si O O O Si Si O Si Si Si Si O O O O Si O O O Si O Si O O O O Si O O O O O O Si Si O Si O O O O O Si O O O O Si O O Hf O O O O O O O O O O O O O O Hf O Hf O Hf O O Hf O O O O O Hf Hf O Hf O O O O O Hf O Hf Hf Hf O Hf O Hf O Hf O O O O O O Hf Hf Hf O Hf O O O Hf Hf Hf O O O O Hf Hf O O O O Ge O Lu Lu O Lu O Ge O Lu O O Ge O O O Ge O O", "tags": "1110011010111111010010010010010001010111011110111000001101001110101001011121111211222112221122121211212122222221122212121212111222121121211211121111111111111111111111", "positions_angstrom": [[6.647, 6.444, 14.062], [-0.578, 8.546, 17.568], [1.94, 3.038, 10.427], [1.158, 9.436, 7.248], [10.282, 9.322, 8.054], [4.673, 5.276, 10.92], [3.76, 3.605, 14.702], [3.871, 9.848, 6.562], [9.913, 4.572, 13.532], [7.702, 5.45, 6.514], [4.018, 0.115, 9.449], [8.331, 10.094, 11.344], [1.028, 5.502, 10.973], [9.865, 10.451, 10.938], [6.014, 9.06, 12.694], [8.928, 7.148, 15.297], [6.388, 6.367, 6.315], [0.714, 8.956, 14.903], [8.786, 3.986, 8.907], [4.925, 8.612, 6.392], [10.355, 4.28, 9.097], [4.45, 1.598, 8.884], [5.206, 7.167, 7.075], [9.669, 1.561, 10.655], [5.641, 7.363, 8.64], [8.546, 9.056, 5.474], [7.438, 8.936, 11.984], [4.771, 2.083, 7.371], [7.656, 3.997, 5.779], [1.274, 4.403, 9.799], [1.164, 9.407, 5.636], [3.706, 4.853, 7.971], [9.131, 0.048, 5.877], [4.643, 4.869, 9.343], [3.899, 6.18, 7.035], [8.437, 8.291, 13.113], [9.299, 10.493, 7.507], [8.185, 6.874, 13.815], [7.278, 1.964, 11.918], [8.186, 3.707, 10.349], [9.624, 7.906, 7.594], [2.969, 2.091, 11.266], [3.369, 5.072, 11.918], [8.694, 2.594, 11.426], [5.046, 1.585, 13.584], [0.422, 7.996, 5.228], [2.985, 0.56, 10.634], [7.166, 7.96, 10.677], [5.672, 8.022, 10.088], [3.931, 3.467, 7.139], [6.352, 2.299, 7.238], [4.395, 0.877, 6.327], [0.125, 0.099, 5.171], [2.744, 9.601, 5.378], [2.53, 1.946, 12.843], [3.572, 2.112, 14.095], [9.46, 7.758, 5.958], [9.361, 4.418, 15.062], [7.792, 2.586, 6.585], [8.871, 6.288, 5.738], [4.784, 6.963, 11.03], [9.087, 5.836, 12.955], [2.972, 9.949, 17.11], [8.246, 1.367, 5.595], [3.921, 0.599, 16.534], [8.867, 2.793, 7.796], [5.918, 4.676, 11.741], [2.251, 5.004, 8.669], [7.91, 5.144, 8.119], [1.916, 5.752, 12.294], [3.472, 9.816, 8.15], [10.37, 9.586, 9.633], [9.535, 9.334, 15.739], [1.402, 6.422, 16.216], [0.6, 10.042, 23.71], [7.262, 5.662, 16.765], [1.988, 8.053, 18.208], [7.495, 6.79, 19.892], [4.594, 7.697, 17.746], [5.842, 6.544, 23.713], [0.052, 0.411, 16.645], [6.468, 2.862, 16.391], [0.914, 8.292, 21.894], [8.657, 10.047, 23.661], [8.654, 6.551, 23.668], [3.038, 1.177, 15.284], [9.614, 2.439, 18.241], [4.695, 1.294, 23.282], [3.444, 4.801, 21.7], [7.286, 6.547, 22.191], [-0.169, 7.039, 19.77], [3.594, 8.156, 19.543], [3.444, 1.294, 21.695], [6.17, 4.796, 21.898], [6.188, 6.595, 18.402], [6.169, 1.295, 21.897], [9.86, 5.324, 17.69], [3.4, 6.554, 23.658], [1.622, 1.38, 18.301], [1.071, 4.937, 13.515], [4.698, 4.796, 23.285], [3.227, 1.465, 19.593], [6.168, 8.296, 21.9], [3.714, 4.729, 19.637], [0.918, 1.294, 21.893], [8.697, 1.296, 21.707], [8.656, 3.045, 23.662], [5.843, 10.046, 23.713], [0.915, 4.798, 21.888], [2.032, 10.043, 22.177], [3.401, 10.047, 23.65], [8.688, 1.31, 19.59], [1.018, 9.868, 18.273], [-0.548, 1.294, 23.288], [8.696, 4.798, 21.708], [4.694, 8.295, 23.286], [2.324, 10.0, 19.969], [-0.548, 4.794, 23.289], [5.322, 4.702, 18.123], [-0.55, 8.293, 23.292], [-0.499, 10.198, 19.562], [0.599, 6.54, 23.712], [7.515, 10.003, 20.097], [0.599, 3.048, 23.704], [4.838, 6.519, 19.937], [2.268, 3.15, 20.082], [6.071, 2.811, 18.411], [2.035, 6.545, 22.18], [7.284, 10.046, 22.189], [3.402, 3.046, 23.649], [6.658, 1.42, 15.039], [5.843, 3.045, 23.709], [4.721, 2.884, 19.873], [4.829, 9.932, 19.368], [7.287, 3.045, 22.188], [0.989, 6.289, 18.382], [2.034, 3.047, 22.175], [7.42, 2.866, 19.92], [7.133, 0.937, 18.133], [8.697, 8.292, 21.707], [2.344, 6.362, 20.006], [2.37, 4.76, 15.875], [8.893, 8.254, 19.554], [3.444, 8.294, 21.697], [4.01, 6.098, 15.266], [2.581, 4.84, 17.876], [0.414, 10.201, 12.086], [5.895, 2.969, 12.38], [3.634, 8.862, 14.374], [3.05, 7.925, 16.18], [4.751, 7.473, 13.371], [4.484, 2.663, 11.287], [5.793, 4.744, 15.368], [6.638, 3.389, 13.956], [0.431, 2.081, 17.186], [2.259, 7.259, 12.684], [1.839, 9.293, 13.261], [5.077, 9.545, 10.075], [8.193, 10.705, 15.092], [8.954, 5.62, 16.306], [7.192, 8.515, 17.967], [5.396, 10.705, 16.003], [4.253, 1.692, 17.736], [6.408, 9.915, 18.672], [9.58, 3.281, 12.627], [1.11, 3.193, 16.076]]}, "run_times": ["melt and quench of 2 cells with the learned potential PET-MAD, 64 runs (166 atoms): 2,081 to 5,269 s each on 4 vCPUs (AMD EPYC, Intel Xeon).", "r²SCAN relaxation, 128 runs (166 atoms): 111 to 739 s each on 16 vCPUs (AMD EPYC, Intel Xeon).", "HSE06 single point, 4 runs (166 atoms): 415 to 2,049 s each on 16 vCPUs (AMD EPYC, Intel Xeon)."]}